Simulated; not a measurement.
{"formula": "FeIr4", "space_group": "I4/m", "property": "surface energy and work function", "of": {"face": "(1 2 1)", "termination": "FeIr4, with FeIr4 at 2.20 Å beneath it as cut"}, "method": {"name": "r²SCAN on a slab", "program": "dft", "known_error": "In our r²SCAN tests on four faces of Fe and Ni, work functions were 0.25 to 1.0 eV too low, and Fe's mean surface energy matched measurement; other magnets' are untested."}, "notes": ["The slab was started in the crystal's magnetic order, and no other was tried at the face.", "The surface stress is rough: in our test on one face of a metal, it went from 0.8 to 1.9 N/m with the mesh and the thickness.", "The moments are sizes, for each element's outermost atoms, however deep those lie. Each is within a sphere whose radius is about 0.4 of its atom's shortest bond, so a change in that bond at the face changes the value by that alone.", "The cut breaks 28.6 Ir–Ir (2.68 to 2.71 Å) and 19.0 Fe–Ir (2.68 to 2.71 Å) bonds per nm², for the two new faces together.", "The slab is bare and stoichiometric. A learned potential (PET-OMat) chose its cut and starting positions, from which r²SCAN relaxed it. A reconstruction may have been missed, and no other thickness was tried.", "The values leave out spin–orbit coupling.", "The remaining notes are on the crystal's structure and ground state.", "r²SCAN puts the magnetic metals Cr, Fe and Co too low in energy beside many of their compounds, so one that has been made can seem unstable, most of all where that element is among its competing phases.", "r²SCAN can give a metal moments that are too large, or that the real one lacks, and can choose the wrong order."], "values": {"surface_energy_J_per_m2": 2.41, "work_function_eV": 5.31, "tensile_surface_stress_averaged_over_directions_N_per_m": 3.8, "outer_atoms_move_out_from_slab_middle_A": {"Ir": -0.06, "Fe": 0.01}, "moment_within_spheres_of_topmost_atoms_μB": {"Fe": 3.4}, "their_moment_within_spheres_in_the_crystal_μB": {"Fe": 3.19}}, "structure": {"cell": {"a": 6.015, "c": 3.831}, "sites": [["Fe", "2a", 0, 0, 0], ["Ir", "8h", 0.1999, 0.3973, 0]], "relaxed_in": "r²SCAN", "starting_structure": "a calculated one from the Alexandria database", "slab": {"atoms": 50, "thickness_A": 11.0, "surface_cell": {"a": 7.15, "b": 9.34, "gamma": 109.3}}}, "ground_state": {"method": "r²SCAN", "program": "dft", "energy_above_hull_meV_per_atom": 19, "magnetic_order": "antiferromagnetic"}, "run_times": {"this_property": ["The learned potential PET-OMat, first guess at the structure, which DFT may not use (10 atoms): 7 s on 4 vCPUs (Intel Xeon).", "The learned potential PET-OMat, screening and relaxations of candidate slabs, 3 runs (at most 96 atoms): from 25 s (1 face) to 86 s (15 faces) on 16 vCPUs (AMD EPYC), summing to 3.0 min.", "r²SCAN relaxation in a fixed cell, 5 runs (spin-polarised, cell with vacuum): from 53 s (20 atoms, 100 k-points, 6 steps) to 5.5 min (80 atoms, 16 k-points, 6 steps) on 16 vCPUs, summing to 13 min.", "r²SCAN single point, 10 runs (spin-polarised): from 28 s (10 atoms, 1,440 k-points) to 7.3 min (80 atoms, 36 k-points, cell with vacuum) on 16 vCPUs, summing to 23 min.", "Together these used 11 vCPU-hours.", "These runs were for 5 cuts of its faces together."]}}